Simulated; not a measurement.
{"formula": "KNaS", "space_group": "Pnma", "property": "point defect", "of": {"defect": "N on S's site"}, "method": {"name": "HSE06 supercell at one k-point, with the atoms held where r²SCAN left them after a search in PBEsol, and corrected for its size, with a higher spin's energy counted from its closed shell's by a second code", "program": "VASP 6.6.1, with our DFT code for the band gap and the permittivities, our DFT code for the energy of a higher spin against its closed shell, and pydefect 0.10.1 for the correction", "known_error": "Only two deep acceptors' levels were checked, which were 0.06 and 0.13 eV deeper than measured. None of those checks against measurement had a state whose energy was counted from its closed shell's by a second code, as one is here."}, "notes": ["Charges from +3 to −1 were calculated, in a supercell of 48 atoms whose images lie 11.4 Å apart. There, at one mean-value k-point, away from Γ, VASP relaxed 21 defect structures with PBEsol, and then, with r²SCAN, the best at each charge that the defect held. A relaxation stops, often at its first step in the second functional, once it is predicted to gain under 4 meV more in the first or 8 meV in the second, and that gain is counted. One that runs out of steps may have up to 50 meV left. The size correction (after Kumagai and Oba) uses a static permittivity of 7.4 to 8.1 by axis.", "The remaining notes are on the crystal's structure and ground state.", "The gap in r²SCAN is typically 20 to 30% too narrow, by our tests."], "caution": "Some of these results are doubtful; see the notes after them.", "structure": {"cell": {"a": 7.783, "b": 4.632, "c": 8.297}, "sites": [["K", "4c", 0.0121, 0.25, 0.1845], ["Na", "4c", 0.146, 0.25, 0.5757], ["S", "4c", 0.282, 0.25, 0.8953]], "relaxed_in": "r²SCAN", "starting_structure": "a calculated one from the Materials Project"}, "values": {"host_band_gap_eV": 3.62, "stable_charges": null, "transition_levels": [{"charges": "+3/+2", "above_valence_band_eV": null, "below_conduction_band_eV": null}, {"charges": "+2/+1", "above_valence_band_eV": null, "below_conduction_band_eV": null}, {"charges": "+1/0", "above_valence_band_eV": null, "below_conduction_band_eV": null}, {"charges": "0/-1", "above_valence_band_eV": 2.91, "below_conduction_band_eV": 0.71}]}, "ground_state": {"method": "r²SCAN", "program": "our DFT code", "energy_above_hull_meV_per_atom": 0, "magnetic_order": "none"}, "notes_on_the_results": {"notes": ["VASP then ran HSE06 on five of the defect's structures and on the perfect cell, with the atoms held. Those are the states that were stable in r²SCAN or might become so, and the hybrid hasn't tested any other charge. The valence-band top is the perfect cell's highest level, moved by r²SCAN's step from its k-point to the true top, and the gap of 3.6 eV is HSE06's by our DFT code.", "The level (0/−1) lies 2.91 eV above the valence-band top and 0.71 eV below the conduction-band bottom.", "At a charge of −1, it has 4 Na at 2.45 to 2.49 Å and 5 K at 2.96 to 3.28 Å, where S had 4 Na at 2.81 to 2.86 Å and 5 K at 3.19 to 3.32 Å. At a charge of 0, with one unpaired electron and 90% of the atoms' spin on one N, it has 4 Na at 2.58 to 2.63 Å and 5 K at 2.97 to 3.44 Å, where S had 4 Na at 2.81 to 2.86 Å and 5 K at 3.19 to 3.32 Å. At a charge of +1, with two unpaired electrons and 95% of the atoms' spin on one N, it has 3 Na at 2.64 to 2.77 Å and 3 K at 3.05 to 3.49 Å, where S had 4 Na at 2.81 to 2.86 Å and 5 K at 3.19 to 3.32 Å (of which 2 K are now 3.61 Å away and 1 Na is now 3.50 Å away), and lies 0.4 Å off the site. At a charge of +2, with one unpaired electron and 70% of the atoms' spin on one N, it has 1 S at 1.65 Å, 2 Na at 2.32 Å and 1 K at 2.76 Å, where S had 4 Na at 2.81 to 2.86 Å and 5 K at 3.19 to 3.32 Å (of which 4 K are now 5.14 to 5.70 Å away and 2 Na are now 5.05 to 5.62 Å away), and lies 3.3 Å off the site. At a charge of +3, with two unpaired electrons and 87% of the atoms' spin on one N and one S, it has 1 S at 1.57 Å, 2 Na at 2.36 Å and 1 K at 3.11 Å, where S had 4 Na at 2.81 to 2.86 Å and 5 K at 3.19 to 3.32 Å (of which 4 K are now 5.19 to 6.18 Å away and 2 Na are now 4.66 to 5.68 Å away), and lies 3.1 Å off the site.", "Where a closed shell's last filled and first empty orbitals lay close in energy and were at least partly localised, our DFT code relaxed it in r²SCAN both without spin and as a triplet. For the charge of +3, where they lay 0.01 eV apart, the triplet was then relaxed in VASP too, and there it lies 0.94 eV lower than the closed shell, and so takes its place. Our DFT code then ran HSE06 on both spins, each held at its own structure in r²SCAN. The higher spin's energy is VASP's for the closed shell plus our DFT code's difference, and its atoms' spins are our DFT code's, by Hirshfeld's partition. In HSE06 the triplet at +3 is 0.85 eV lower than the closed shell, and takes its place. No state with opposed spins and no net moment was sought.", "Each charge's spin was chosen at a k-point that splits degenerate levels, and in PBEsol unless another came close there or a triplet was run as above, so a higher one may be the true one. At a charge of +2 and +3 it has moved so far that it is really an interstitial beside a vacancy. Only the nearest neighbours are listed, so longer bonds may be left out.", "In the study in r²SCAN, the last hole at a charge of +3 is bound hardly more deeply, if at all, than one that traps itself in the perfect crystal, which gains 0.27 eV with its self-interaction avoided. So it may belong or pass to the host, and that charge may not be stable. HSE06 often makes so wide a gap too narrow, by a few tenths of an eV or, in the widest, by over 2 eV, so levels may lie further from one edge or both than is given, and one just inside the true gap may be missed.", "With two or more holes, this defect may have a lower structure than the search found, since the atoms around it can then bond or move in more ways than were tried. So the values that this is likeliest to change aren't given, and the others are for the structures that were found."]}, "run_times": {"this_property": ["Our DFT code, r²SCAN single point (12 atoms, 45 k-points): 6 s on 4 vCPUs (Intel Xeon Platinum 8488C).", "Our DFT code, HSE06 single point (12 atoms, 16 k-points): 25 s on 16 vCPUs (Intel Xeon).", "Our DFT code, r²SCAN single point with band energies (12 atoms, 72 k-points, bands at 4 k-points): 12 s on 4 vCPUs (Intel Xeon).", "Our DFT code, r²SCAN DFPT Γ-point phonons, permittivity and Born charges with their ground state (12 atoms, 45 k-points, further k-points of its own for the field's response): 42 s on 4 vCPUs (AMD EPYC 9R45).", "pydefect, finite-size charge corrections, 30 runs: 2 to 4 s each on 4 vCPUs, summing to 68 s.", "Our DFT code, r²SCAN relaxation of a supercell's atoms, to compare its spins, 2 runs (48 atoms, 1 k-point): 48 s (2 steps) and 1.8 min (spin-polarised, 3 steps) on 4 vCPUs (Intel Xeon).", "Our DFT code, HSE06 single point of a supercell, to compare its spins, 2 runs (48 atoms, 1 k-point): 89 s and 2.9 min (spin-polarised) on 4 vCPUs (Intel Xeon).", "Its runs, timed or not, include those on the perfect crystal, and the semilocal search for the defect's structures."]}}